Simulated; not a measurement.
{"formula": "CuTi2S4", "space_group": "Fd-3m", "property": "band gap", "method": {"name": "HSE06, without phonons or spin–orbit coupling", "program": "dft", "known_error": "In our tests HSE06 left no gap in two magnets that are measured to have one of about 1 eV or more."}, "notes": ["The calculation keeps the crystal's symmetry, so it could miss a gap that needs orbitals or charges to order, or atoms to pair.", "The remaining notes are on the crystal's structure and ground state.", "Without a U, r²SCAN can turn an insulating sulfide or selenide with moments into a metal, as r²SCAN did GaV₄S₈ in our tests, though most such metals had no gap in HSE06 either."], "caution": "Some of these results are doubtful; see the notes after them.", "structure": {"origin_choice": 2, "cell": {"a": 9.981}, "sites": [["Cu", "8a", 0.125, 0.125, 0.125], ["Ti", "16d", 0.5, 0.5, 0.5], ["S", "32e", 0.2547, 0.2547, 0.2547]], "relaxed_in": "r²SCAN", "starting_structure": "a measured one from the Crystallography Open Database"}, "values": {"band_gap_eV": 0.0, "sizes_of_the_largest_moments_within_atomic_spheres_μB": {"Ti": 0.47}}, "measured": ["Measured: band gap 0 eV (a metal, no gap).", "Measured: band gap 0 eV (spinel, metallic, no gap)."], "ground_state": {"method": "r²SCAN", "program": "dft", "energy_above_hull_meV_per_atom": 0, "band_gap_eV": 0.0, "magnetic_order": "ferromagnetic"}, "notes_on_the_results": {"notes": ["It isn't counted as a half-metal in HSE06: the minority spin has a gap of 0.54 eV, but the Fermi level lies at or beyond its upper edge.", "HSE06's state is the lower of two that were found with the d or f orbitals filled differently, by 5 meV per atom.", "The remaining notes are on the crystal's structure and ground state.", "Only estimates put some other structures of this formula higher, so one may still be lower. They rest partly on a stored DFT result in the DFT code's r²SCAN+rVV10, shifted by a fit to the scale of the DFT code's r²SCAN, and partly on a structure that a learned potential relaxed, and DFT didn't.", "DFT often gives a metal weak moments that the real one lacks, so this one's may not be real."]}, "run_times": {"this_property": ["HSE06 single point with band energies, 2 runs (14 atoms, 4×4×4 k-mesh, bands at 4 k-points, spin-polarised): 3.0 to 4.2 min each on 16 vCPUs (AMD EPYC).", "PBEsol+U single point, 4 runs (14 atoms, 2×2×2 k-mesh, spin-polarised): 3 to 27 s each on 4 vCPUs (AMD EPYC), summing to 39 s.", "PBEsol+U search for the lowest filling of the orbitals (14 atoms, 2×2×2 k-mesh, spin-polarised, light settings): 2.4 min on 4 vCPUs (AMD EPYC).", "Together these used 2.1 vCPU-hours."]}}